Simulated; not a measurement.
{"series": "added X (10.9 per nm², or 3/4 for each (1×1) cell of the unreconstructed face), on bare Al(111)", "what_changes": "the halogen X", "about": "These values are gathered from the members' own records, and the series may have further members that aren't given here. A pair of members is compared in the methods that have both. The methods disagree on it if two put it in opposite orders, each by more than any stated margin, and it's otherwise too close to tell if one is within that margin. Signs are counted likewise. A percentage is null where the mean size is within the margin. Agreement between methods doesn't show that they're right.", "quantities": [{"quantity": "the mean energy of 1/2 X₂(g) → X(surface), in eV", "methods_and_checks": ["r²SCAN+rVV10, on the lowest structures that a search on learned potentials and DFT's relaxations found. A mean or a change counts from the starting surface. RPBE and rev-vdW-DF2 are single points on the r²SCAN+rVV10 structures and lattice, and of those only rev-vdW-DF2 has dispersion. The cell keeps the untreated lattice, so a modified layer can be strained. Energies have no zero-point, thermal or spin–orbit terms, and none is a barrier. Against measurements, r²SCAN+rVV10 overbound atoms on metals by a mean 12% of their bonds (28% for halogens), where RPBE erred by 5%, and its shifts of levels were off by 38%. Both missed our marks."], "members": [{"member": "F", "note": "Back bonds broken in the cell: 17. Added atoms that lie beneath a neighbour: 6. Atoms other than H, N, O, S and halogens that lie over 1.2 Å from the starting places that they best match: 2 Al (up to 4.0 Å; 2 lifted by over 1.5 Å, and at most 2.7).", "r²SCAN+rVV10": -4.66, "RPBE": -4.09, "rev-vdW-DF2": -4.43}, {"member": "Cl", "note": "Back bonds broken in the cell: 17. Added atoms that lie beneath a neighbour: 4. Atoms other than H, N, O, S and halogens that lie over 1.2 Å from the starting places that they best match: 2 Al (up to 5.1 Å; 2 lifted by over 1.5 Å, and at most 3.6).", "r²SCAN+rVV10": -2.34, "RPBE": -1.88, "rev-vdW-DF2": -2.2}, {"member": "Br", "note": "Back bonds broken in the cell: 17. Added atoms that lie beneath a neighbour: 4. Atoms other than H, N, O, S and halogens that lie over 1.2 Å from the starting places that they best match: 2 Al (up to 5.2 Å; 2 lifted by over 1.5 Å, and at most 3.7).", "r²SCAN+rVV10": -1.91, "RPBE": -1.4, "rev-vdW-DF2": -1.79}, {"member": "I", "note": "Back bonds broken in the cell: 23. Added atoms that lie beneath a neighbour: 1. Atoms other than H, N, O, S and halogens that lie over 1.2 Å from the starting places that they best match: 3 Al (up to 6.6 Å; 3 lifted by over 1.5 Å, and at most 6.3). New bonds among the surface's own atoms: 2 Al–Al. Its own record lists a doubt.", "r²SCAN+rVV10": -1.35, "RPBE": -0.88, "rev-vdW-DF2": -1.3}], "agreement": {"margin": 0.03, "all methods": {"on_each_member's_sign": {"agree": 4, "disagree": 0}, "on_each_pair's_order": {"agree": 6, "disagree": 0}}, "RPBE against r²SCAN+rVV10": {"on_each_member's_sign": {"agree": 4, "disagree": 0}, "on_each_pair's_order": {"agree": 6, "disagree": 0}, "mean_difference": 0.503, "mean_absolute_difference_as_percent_of_the_mean_size": 19.6, "mean_absolute_difference_in_changes_between_members_as_percent_of_their_mean_size": 3.6}, "rev-vdW-DF2 against r²SCAN+rVV10": {"on_each_member's_sign": {"agree": 4, "disagree": 0}, "on_each_pair's_order": {"agree": 6, "disagree": 0}, "mean_difference": 0.135, "mean_absolute_difference_as_percent_of_the_mean_size": 5.3, "mean_absolute_difference_in_changes_between_members_as_percent_of_their_mean_size": 5.4}}}, {"quantity": "the change of the work function, in eV", "methods_and_checks": ["r²SCAN+rVV10, on the lowest structures that a search on learned potentials and DFT's relaxations found. A mean or a change counts from the starting surface. RPBE and rev-vdW-DF2 are single points on the r²SCAN+rVV10 structures and lattice, and of those only rev-vdW-DF2 has dispersion. The cell keeps the untreated lattice, so a modified layer can be strained. Energies have no zero-point, thermal or spin–orbit terms, and none is a barrier. Against measurements, r²SCAN+rVV10 overbound atoms on metals by a mean 12% of their bonds (28% for halogens), where RPBE erred by 5%, and its shifts of levels were off by 38%. Both missed our marks. A rebuilt layer's shift of levels depends on the structure that its search ended in, which all the methods share. In 76 such layers a second search moved it by a mean 22% (0.24 eV) in r²SCAN+rVV10, and by up to 2 eV, with a change of sign. It moved 78 plain overlayers' shifts by a mean 4%, and seven of those by 0.05 to 0.5 eV."], "members": [{"member": "F", "r²SCAN+rVV10": 1.43, "RPBE": 1.43, "rev-vdW-DF2": 1.48}, {"member": "Cl", "r²SCAN+rVV10": 1.53, "RPBE": 1.56, "rev-vdW-DF2": 1.55}, {"member": "Br", "r²SCAN+rVV10": 1.41, "RPBE": 1.38, "rev-vdW-DF2": 1.39}, {"member": "I", "note": "Its own record lists a doubt.", "r²SCAN+rVV10": 0.88, "RPBE": 0.88, "rev-vdW-DF2": 0.89}], "agreement": {"margin": 0.03, "all methods": {"on_each_member's_sign": {"agree": 4, "disagree": 0}, "on_each_pair's_order": {"agree": 5, "disagree": 0, "too_close_to_tell": 1}}, "RPBE against r²SCAN+rVV10": {"on_each_member's_sign": {"agree": 4, "disagree": 0}, "on_each_pair's_order": {"agree": 5, "disagree": 0, "too_close_to_tell": 1}, "mean_difference": 0.0, "mean_absolute_difference_as_percent_of_the_mean_size": 1.1, "mean_absolute_difference_in_changes_between_members_as_percent_of_their_mean_size": 9.1}, "rev-vdW-DF2 against r²SCAN+rVV10": {"on_each_member's_sign": {"agree": 4, "disagree": 0}, "on_each_pair's_order": {"agree": 5, "disagree": 0, "too_close_to_tell": 1}, "mean_difference": 0.015, "mean_absolute_difference_as_percent_of_the_mean_size": 1.9, "mean_absolute_difference_in_changes_between_members_as_percent_of_their_mean_size": 11.2}}}, {"quantity": "the energy to take off AlX(g), in eV", "methods_and_checks": ["r²SCAN+rVV10. Each value is one local removal from the lowest structure that a search found, with ligands from within 5 Å. What stays behind was only relaxed, so a value is an upper bound, and can jump by several eV between members with the atom that was within reach and how well its hole heals. All the methods share those structures, so their agreement doesn't make such a jump a trend in etching. None has been checked against a measurement. RPBE and rev-vdW-DF2 are single points on the r²SCAN+rVV10 structures and lattice, and of those only rev-vdW-DF2 has dispersion. The cell keeps the untreated lattice, so a modified layer can be strained. Energies have no zero-point, thermal or spin–orbit terms, and none is a barrier."], "members": [{"member": "F", "note": "Bonds cut: 8 Al–Al and 1 Al–F. It had 1 of its 1 ligand already.", "r²SCAN+rVV10": 2.64, "RPBE": 1.36, "rev-vdW-DF2": 1.89}, {"member": "Cl", "note": "Bonds cut: 7 Al–Al and 1 Al–Cl. It had 1 of its 1 ligand already.", "r²SCAN+rVV10": 2.43, "RPBE": 1.34, "rev-vdW-DF2": 2.0}, {"member": "Br", "note": "Bonds cut: 1 Al–Br and 8 Al–Al. It had none of its 1 ligand, and took 1 from other atoms.", "r²SCAN+rVV10": 2.19, "RPBE": 1.28, "rev-vdW-DF2": 1.73}, {"member": "I", "note": "Bonds cut: 1 Al–Al and 2 Al–I. It had 1 of its 1 ligand already. Its own record lists a doubt.", "r²SCAN+rVV10": 2.26, "RPBE": 1.27, "rev-vdW-DF2": 1.96}], "agreement": {"margin": 0.03, "all methods": {"on_each_member's_sign": {"agree": 4, "disagree": 0}, "on_each_pair's_order": {"agree": 3, "disagree": 2, "too_close_to_tell": 1}}, "RPBE against r²SCAN+rVV10": {"on_each_member's_sign": {"agree": 4, "disagree": 0}, "on_each_pair's_order": {"agree": 4, "disagree": 0, "too_close_to_tell": 2}, "mean_difference": -1.07, "mean_absolute_difference_as_percent_of_the_mean_size": 44.9, "mean_absolute_difference_in_changes_between_members_as_percent_of_their_mean_size": 79.6}, "rev-vdW-DF2 against r²SCAN+rVV10": {"on_each_member's_sign": {"agree": 4, "disagree": 0}, "on_each_pair's_order": {"agree": 4, "disagree": 2}, "mean_difference": -0.485, "mean_absolute_difference_as_percent_of_the_mean_size": 20.4, "mean_absolute_difference_in_changes_between_members_as_percent_of_their_mean_size": 90.8}}}, {"quantity": "the energy to take off AlX₃(g), in eV", "methods_and_checks": ["r²SCAN+rVV10. Each value is one local removal from the lowest structure that a search found, with ligands from within 5 Å. What stays behind was only relaxed, so a value is an upper bound, and can jump by several eV between members with the atom that was within reach and how well its hole heals. All the methods share those structures, so their agreement doesn't make such a jump a trend in etching. None has been checked against a measurement. RPBE and rev-vdW-DF2 are single points on the r²SCAN+rVV10 structures and lattice, and of those only rev-vdW-DF2 has dispersion. The cell keeps the untreated lattice, so a modified layer can be strained. Energies have no zero-point, thermal or spin–orbit terms, and none is a barrier."], "members": [{"member": "F", "note": "Bonds cut: 4 Al–F. It had 3 of its 3 ligands already.", "r²SCAN+rVV10": 2.08, "RPBE": 0.99, "rev-vdW-DF2": 1.77}, {"member": "Cl", "note": "Bonds cut: 2 Al–Cl. It had 3 of its 3 ligands already.", "r²SCAN+rVV10": 1.26, "RPBE": 0.17, "rev-vdW-DF2": 1.25}, {"member": "Br", "note": "Bonds cut: 2 Al–Br. It had 3 of its 3 ligands already.", "r²SCAN+rVV10": 0.92, "RPBE": -0.6, "rev-vdW-DF2": 0.87}, {"member": "I", "note": "Bonds cut: 2 Al–I. It had 3 of its 3 ligands already. Its own record lists a doubt.", "r²SCAN+rVV10": 1.4, "RPBE": 0.28, "rev-vdW-DF2": 1.31}], "agreement": {"margin": 0.03, "all methods": {"on_each_member's_sign": {"agree": 3, "disagree": 1}, "on_each_pair's_order": {"agree": 6, "disagree": 0}}, "RPBE against r²SCAN+rVV10": {"on_each_member's_sign": {"agree": 3, "disagree": 1}, "on_each_pair's_order": {"agree": 6, "disagree": 0}, "mean_difference": -1.21, "mean_absolute_difference_as_percent_of_the_mean_size": 85.2, "mean_absolute_difference_in_changes_between_members_as_percent_of_their_mean_size": 36.5}, "rev-vdW-DF2 against r²SCAN+rVV10": {"on_each_member's_sign": {"agree": 4, "disagree": 0}, "on_each_pair's_order": {"agree": 6, "disagree": 0}, "mean_difference": -0.115, "mean_absolute_difference_as_percent_of_the_mean_size": 8.1, "mean_absolute_difference_in_changes_between_members_as_percent_of_their_mean_size": 26.0}}}, {"quantity": "the energy to take off AlX₂(g), in eV", "methods_and_checks": ["r²SCAN+rVV10. Each value is one local removal from the lowest structure that a search found, with ligands from within 5 Å. What stays behind was only relaxed, so a value is an upper bound, and can jump by several eV between members with the atom that was within reach and how well its hole heals. All the methods share those structures, so their agreement doesn't make such a jump a trend in etching. None has been checked against a measurement. RPBE and rev-vdW-DF2 are single points on the r²SCAN+rVV10 structures and lattice, and of those only rev-vdW-DF2 has dispersion. The cell keeps the untreated lattice, so a modified layer can be strained. Energies have no zero-point, thermal or spin–orbit terms, and none is a barrier."], "members": [{"member": "Cl", "note": "Bonds cut: 2 Al–Cl. It had 2 of its 2 ligands already.", "r²SCAN+rVV10": 2.49, "RPBE": 1.72, "rev-vdW-DF2": 2.46}, {"member": "Br", "note": "Bonds cut: 2 Al–Br. It had 2 of its 2 ligands already.", "r²SCAN+rVV10": 2.25, "RPBE": 1.18, "rev-vdW-DF2": 2.15}, {"member": "I", "note": "Bonds cut: 2 Al–I. It had 2 of its 2 ligands already. Its own record lists a doubt.", "r²SCAN+rVV10": 2.4, "RPBE": 1.68, "rev-vdW-DF2": 2.27}], "agreement": {"margin": 0.03, "all methods": {"on_each_member's_sign": {"agree": 3, "disagree": 0}, "on_each_pair's_order": {"agree": 3, "disagree": 0}}, "RPBE against r²SCAN+rVV10": {"on_each_member's_sign": {"agree": 3, "disagree": 0}, "on_each_pair's_order": {"agree": 3, "disagree": 0}, "mean_difference": -0.853, "mean_absolute_difference_as_percent_of_the_mean_size": 35.9, "mean_absolute_difference_in_changes_between_members_as_percent_of_their_mean_size": 145.8}, "rev-vdW-DF2 against r²SCAN+rVV10": {"on_each_member's_sign": {"agree": 3, "disagree": 0}, "on_each_pair's_order": {"agree": 3, "disagree": 0}, "mean_difference": -0.0867, "mean_absolute_difference_as_percent_of_the_mean_size": 3.6, "mean_absolute_difference_in_changes_between_members_as_percent_of_their_mean_size": 41.7}}}]}